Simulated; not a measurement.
{"conductor": "W (bcc)", "boundary": "Σ5 (210)[001] symmetric tilt boundary", "disorientation_deg": 36.9, "series": ["The resistance of grain boundaries in W (bcc): symmetric tilt about [001]", "The resistance of grain boundaries in W (bcc): symmetric tilt about [11-2]", "The resistance of grain boundaries in W (bcc): the misorientation of the (310) twin, on other planes through [001]", "The resistance of the Σ5 (210)[001] symmetric tilt boundary in cubic conductors"], "method": "Landauer transmission at zero bias between two semi-infinite perfect crystals, from plane-wave PAW DFT in our DFT code, in r²SCAN, PBEsol, LAK (the meta-GGA of Lebeda, Aschebrock and Kümmel) and PBEsol+SOC (with spin–orbit coupling), all on one structure. The junction's potential comes from a slab of 277 atoms, with about 15 Å or more of each crystal, k-points that span 38 Å or more, a Gaussian smearing of 0.1 eV and no search for lower electronic states. In r²SCAN and PBEsol the program then solved that slab again with Fermi–Dirac occupations at 300 K, on k-points that it chose for an error of 1% in the resistance (84 inequivalent ones in r²SCAN, where the table of runs counts the first run's). Each crystal's potential comes from a bulk run of its own. The plane waves fade out smoothly around 330 eV in r²SCAN, 330 eV in PBEsol, 570 eV in LAK and 330 eV in PBEsol+SOC. The conductance per area, G, is averaged over the electrons' energies at 300 K, with the atoms at rest, and is summed over 448 inequivalent k-points in r²SCAN, which the program refined. With G₁ and G₂ the perfect crystals' ballistic conductances, the specific resistance is 1/G − (1/G₁ + 1/G₂)/2, a formula that takes the arriving electrons' directions to be randomised. 1 fΩ m² is 10⁻¹⁵ Ω m². In LAK and PBEsol+SOC we left out the program's second self-consistent run, at 300 K and on refined k-points.", "structure_found_by": "The clean boundary is flat, ordered and at 0 K. 7,752 trials on interatomic potentials, ranked by the learned potential PET-MAD, proposed its forms. r²SCAN relaxed the best in a periodic bicrystal, whose boundaries are about 13 Å apart, and this is the lowest that ended soundly, or the simplest that ties with it. It was then set between two perfect crystals at r²SCAN's lattice, which were held at the offset of that bicrystal's grains, and r²SCAN relaxed the 20 Å between them again, in a slab with about 7 Å or more of each.", "tests": "On 15 ordered grain boundaries in 11 conductors, 25 Å of each crystal in the slab changed the resistance by at most 0.5%. Relaxing a region about 10 Å thicker around each of those boundaries changed its resistance by at most 2%. As a second code, SIESTA with TBtrans repeated 200 of our smaller ordered boundaries in PBEsol, on the same structures and by the same formula. Of those, 95 had a guest, and 183 were drawn at random. It gave no result on 2 more. Our DFT code's whole resistance differed from SIESTA's by a median 1.3%, and by at most 20%.", "lab_check": "This method missed its lab check. As a share of what measured polycrystals show for each boundary crossed, which is itself uncertain by up to twofold, the median resistance of clean coincidence boundaries was about 90% in Al, 20% in Cu and 20% in Ni. Against less certain measurements it was about 50% in Au and 80% in Mo. Aluminium's coherent twin resisted 9 times as much as in its one measurement, in each of two programs. Earlier studies by this method missed too, as real boundaries in bulk metals resisted more than the calculated ones.", "doubts": ["Some of these results are doubtful; see the notes after them."], "results": {"r²SCAN": {"specific_resistance_fOhm_m2": 1.41, "conductance_per_fOhm_m2": 0.3872, "perfect_crystal's_ballistic_conductance_per_fOhm_m2": 0.852, "percent_of_channels_reflected": 54.6, "program's_estimate_of_the_k_sum's_error_in_the_conductance_percent": 0.8}, "PBEsol": {"specific_resistance_fOhm_m2": 1.32, "conductance_per_fOhm_m2": 0.4183, "perfect_crystal's_ballistic_conductance_per_fOhm_m2": 0.936, "percent_of_channels_reflected": 55.3, "program's_estimate_of_the_k_sum's_error_in_the_conductance_percent": 0.7}, "LAK": {"specific_resistance_fOhm_m2": 1.59, "conductance_per_fOhm_m2": 0.3411, "perfect_crystal's_ballistic_conductance_per_fOhm_m2": 0.746, "percent_of_channels_reflected": 54.3, "program's_estimate_of_the_k_sum's_error_in_the_conductance_percent": 0.8}, "PBEsol+SOC": {"specific_resistance_fOhm_m2": 1.59, "conductance_per_fOhm_m2": 0.3503, "perfect_crystal's_ballistic_conductance_per_fOhm_m2": 0.792, "percent_of_channels_reflected": 55.8, "program's_estimate_of_the_k_sum's_error_in_the_conductance_percent": 0.9}}, "range_across_methods_as_percent_of_their_mean": 18.3, "resistivity_that_one_such_boundary_across_a_line_every_10_nm_would_add_uOhm_cm": {"r²SCAN": 14.1, "PBEsol": 13.2, "LAK": 15.9, "PBEsol+SOC": 15.9}, "copper_calculated_likewise": {"boundary": "Σ5 (210)[001] symmetric tilt boundary", "specific_resistance_fOhm_m2": {"r²SCAN": 0.142, "PBEsol": 0.14, "LAK": 0.146}, "this_boundary's_over_that": {"r²SCAN": 9.9, "PBEsol": 9.4, "LAK": 11}}, "the_boundary": {"about": "In r²SCAN, for the clean boundary in the periodic bicrystal. A bond joins atoms within 3.83 Å. An atom is disturbed if its neighbours lie, as a root mean square, over a tenth of the shortest bond from their places in either grain.", "lattice_constants_A": [3.169, 3.169, 3.169], "energy_J_m2": 2.856, "excess_volume_A3_per_A2": 0.3, "repeat's_area_A2": 89.8, "the_boundary's_plane_is": "no mirror or glide plane", "disturbed_atoms_per_nm2": 36.7, "net_bonds_missing_per_nm2": 4.5, "shortest_distances_A": {"bicrystal": {"W–W": 2.52}, "bulk": {"W–W": 2.74}}}, "its_electrons": {"method": "r²SCAN", "percent_reflected_at_0.15_eV_below_the_Fermi_level_at_it_and_0.15_eV_above": [53, 54, 58], "least_and_most_Bader_charge_e": {"between_the_crystals": {"W": [-0.09, 0.12]}, "in_the_lower_crystal": {"W": 0.01}}}, "structure": {"repeat_in_the_plane_A": [[12.676, 0.0, 0.0], [0.0, 7.0861, 0.0]], "lower_crystal": {"fills_the_heights_below_A": 3.428, "vectors_A": [[3.169, 0.0, 0.0], [0.0, 7.0861, 0.0], [-1.5845, 2.1258, 0.7086]], "atoms_A": [["W", 8.739, 0.0, 6.617]]}, "atoms_between_A": [["W", 2.397, 5.67, 3.779], ["W", 5.569, 5.671, 3.774], ["W", 8.743, 5.671, 3.777], ["W", 11.909, 5.671, 3.782], ["W", 0.814, 0.71, 4.498], ["W", 3.981, 0.71, 4.491], ["W", 7.156, 0.71, 4.489], ["W", 10.328, 0.71, 4.495], ["W", 11.91, 2.83, 5.208], ["W", 2.396, 2.829, 5.203], ["W", 5.568, 2.83, 5.191], ["W", 8.744, 2.829, 5.196], ["W", 10.328, 4.961, 5.909], ["W", 0.814, 4.959, 5.912], ["W", 3.979, 4.961, 5.904], ["W", 7.156, 4.962, 5.899], ["W", 5.565, 0.005, 6.604], ["W", 8.748, 0.004, 6.613], ["W", 2.39, 0.001, 6.625], ["W", 11.912, -0.001, 6.639], ["W", 7.156, 2.119, 7.326], ["W", 3.98, 2.118, 7.335], ["W", 10.328, 2.119, 7.344], ["W", 0.813, 2.118, 7.351], ["W", 5.568, 4.245, 7.984], ["W", 8.742, 4.246, 7.999], ["W", 2.398, 4.245, 8.021], ["W", 11.91, 4.244, 8.038], ["W", 7.155, 6.393, 8.712], ["W", 3.975, 6.39, 8.729], ["W", 10.335, 6.388, 8.749], ["W", 0.813, 6.382, 8.768], ["W", 5.567, 1.412, 9.455], ["W", 8.741, 1.407, 9.469], ["W", 2.396, 1.398, 9.488], ["W", 11.911, 1.388, 9.518], ["W", 7.14, 3.556, 10.103], ["W", 4.001, 3.546, 10.115], ["W", 10.308, 3.543, 10.127], ["W", 0.822, 3.541, 10.136], ["W", 5.568, 5.708, 10.714], ["W", 8.723, 5.693, 10.751], ["W", 2.448, 5.676, 10.837], ["W", 11.9, 5.646, 10.93], ["W", 7.17, 0.725, 11.688], ["W", 3.958, 0.7, 11.724], ["W", 10.352, 0.665, 11.769], ["W", 0.793, 0.621, 11.8], ["W", 5.567, 2.879, 12.174], ["W", 8.703, 2.92, 12.18], ["W", 2.414, 2.914, 12.182], ["W", 11.882, 2.95, 12.197], ["W", 7.006, 5.331, 12.922], ["W", 4.429, 5.345, 13.089], ["W", 9.507, 5.448, 13.234], ["W", 1.909, 5.345, 13.379], ["W", 12.008, 5.331, 13.546], ["W", 7.132, 2.95, 14.271], ["W", 3.924, 2.914, 14.286], ["W", 10.311, 2.92, 14.289], ["W", 0.77, 2.879, 14.294], ["W", 5.545, 0.621, 14.668], ["W", 8.661, 0.665, 14.7], ["W", 2.38, 0.7, 14.744], ["W", 11.844, 0.725, 14.781], ["W", 7.114, 5.646, 15.538], ["W", 3.89, 5.676, 15.631], ["W", 10.291, 5.693, 15.718], ["W", 0.77, 5.708, 15.754], ["W", 5.516, 3.541, 16.332], ["W", 8.706, 3.543, 16.341], ["W", 2.337, 3.546, 16.353], ["W", 11.874, 3.556, 16.365], ["W", 7.103, 1.388, 16.95], ["W", 3.942, 1.398, 16.98], ["W", 10.273, 1.407, 16.999], ["W", 0.771, 1.412, 17.014], ["W", 5.525, 6.382, 17.7], ["W", 8.679, 6.388, 17.719], ["W", 2.363, 6.39, 17.74], ["W", 11.859, 6.393, 17.756], ["W", 7.104, 4.244, 18.431], ["W", 3.94, 4.245, 18.447], ["W", 10.272, 4.246, 18.469], ["W", 0.77, 4.245, 18.484], ["W", 5.525, 2.118, 19.118], ["W", 8.686, 2.119, 19.124], ["W", 2.358, 2.118, 19.133], ["W", 11.858, 2.119, 19.142], ["W", 7.102, -0.001, 19.83], ["W", 3.948, 0.001, 19.843], ["W", 10.265, 0.004, 19.855], ["W", 0.773, 0.005, 19.864], ["W", 5.524, 4.959, 20.557], ["W", 2.359, 4.961, 20.564], ["W", 11.858, 4.962, 20.569], ["W", 8.686, 4.961, 20.56], ["W", 7.104, 2.83, 21.261], ["W", 3.942, 2.829, 21.265], ["W", 0.77, 2.83, 21.278], ["W", 10.27, 2.829, 21.272], ["W", 8.686, 0.71, 21.973], ["W", 5.524, 0.71, 21.97], ["W", 2.357, 0.71, 21.977], ["W", 11.857, 0.71, 21.979], ["W", 10.271, 5.671, 22.691], ["W", 7.105, 5.671, 22.686], ["W", 3.941, 5.67, 22.689], ["W", 0.769, 5.671, 22.694]], "upper_crystal": {"fills_the_heights_above_A": 23.04, "vectors_A": [[-3.169, 0.0, 0.0], [0.0, -7.0861, 0.0], [1.5845, -2.1258, 0.7086]], "atoms_A": [["W", 3.937, 7.086, 19.851]]}}, "notes_on_the_results": {"doubts": ["In the transmission's longer slab r²SCAN leaves a force of 0.13 eV/Å on a relaxed atom."]}, "run_times": ["r²SCAN relaxation between two leads, in our DFT code (189 atoms): 26 s on one H200.", "r²SCAN transmission in our DFT code (277 atoms): 1,357 s on one H200.", "PBEsol transmission in our DFT code (277 atoms): 999 s on one H200.", "transmission in our DFT code, with no result as it passed its time limit, 2 runs: 7,204 s each on one H200.", "transmission in our DFT code, with no result as it passed its time limit: 36,004 s on 32 vCPUs (AMD EPYC).", "LAK transmission in our DFT code (277 atoms): 820 s on one H200.", "PBEsol+SOC transmission in our DFT code, in which at least one calculation stopped for want of memory: 292 s on 32 vCPUs (AMD EPYC).", "PBEsol+SOC transmission in our DFT code (277 atoms): 3,212 s on one H200."]}